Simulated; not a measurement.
{"formula": "Fe2TeS3", "space_group": "Pm", "property": "relaxed structure and formation energy", "method": {"name": "r²SCAN", "program": "dft", "known_error": "On magnetic metals in our tests, it missed measured formation enthalpies by 0.08 eV per atom and volumes by 2% on average. Its competing phases and elements may have used any of our builds. Put on one zero, their energies agreed within 0.13 meV per atom in nine of ten, but about one magnetic run in fifty ended in another state."}, "notes": ["A learned potential took the relaxation's first steps, and DFT finished it. No distortion of lower symmetry was looked for, except any that an order of spins or orbitals brings, so the crystal may be unstable against one.", "The values with spin–orbit coupling rest on a further run, with no atom moved and the spins started along c. All the others leave it out.", "The hull is built from a list of measured and predicted phases of these elements, in the same method. Most of those were relaxed by a learned potential and then loosely by DFT, which in a few left the potential's cell as it was.", "In our tests the cohesive energies of 22 transition metals missed by 0.4 eV per atom on average, and a compound carries its elements' errors in proportion.", "The states at the Fermi level are averaged over about 0.1 eV.", "A label such as Fe1 counts that element's sites, in the structure's order.", "Our list of phases has no other structure of this formula, so none was compared.", "Without a U, r²SCAN can turn an insulating sulfide or selenide with moments into a metal, as r²SCAN did GaV₄S₈ in our tests, though most such metals had no gap in HSE06 either.", "r²SCAN can give a metal moments that are too large, or that the real one lacks, and can choose the wrong order."], "values": {"formation_energy_eV_per_atom": -0.298, "energy_above_hull_meV_per_atom": 156, "cohesive_energy_eV_per_atom": 3.71, "band_gap_eV": 0.0, "states_at_fermi_level_per_eV_per_atom": 0.4, "unenhanced_sommerfeld_coefficient_mJ_per_K2_per_mol_of_atoms": 0.94, "density_g_per_cm3": 4.85, "volume_Å3_per_atom": 19.12, "magnetic_order": "ferrimagnetic", "kind_of_order_is_decided_in_this_method": true, "net_moment_μB_per_formula_unit": 0.18, "formation_energy_with_spin_orbit_eV_per_atom": -0.298, "band_gap_with_spin_orbit_eV": 0.0, "states_at_fermi_level_with_spin_orbit_per_eV_per_atom": 0.4, "dimensions_of_bonding": 3, "is_polar": true, "nearest_neighbours_Å": {"Fe–S": 2.26, "Te–S": 2.46}, "neighbours": {"Fe1": "5 S (2 at 2.34, 2 at 2.35 and 1 at 2.52 Å) and 1 Te at 3.01 Å [FeS₅Te octahedron, angles 84 to 99°]", "Fe2": "4 S (1 at 2.26, 1 at 2.34 and 2 at 2.44 Å) and 2 Te at 2.81 Å [FeS₄Te₂ octahedron, angles 75 to 98°]", "Te": "1 S at 2.46 Å and 3 Fe (2 at 2.81 and 1 at 3.01 Å)", "S1": "3 Fe (2 at 2.44 and 1 at 2.52 Å) and 1 Te at 2.46 Å", "S2": "3 Fe (1 at 2.34 and 2 at 2.35 Å)", "S3": "3 Fe (1 at 2.26 and 2 at 2.34 Å)"}, "shortest_distances_of_other_pairs_Å": {"Fe–Fe": 3.43}, "lowest_mixture_of_other_formulas": [{"formula": "Fe4S5", "space_group": "P4/n", "share_of_atoms": 0.5, "formation_energy_eV_per_atom": -0.563, "structure_is_from": "Alexandria"}, {"formula": "FeS2", "space_group": "Pnnm", "share_of_atoms": 0.333, "formation_energy_eV_per_atom": -0.518, "structure_is_from": "the Materials Project"}, {"formula": "Te", "share_of_atoms": 0.167}], "energy_above_that_mixture_meV_per_atom": 156}, "structure": {"cell": {"a": 5.37, "b": 3.435, "c": 6.37, "beta": 102.45}, "sites": [["Fe", "1a", 0, 0, 0], ["Fe", "1b", 0.4374, 0.5, 0.5513], ["Te", "1a", 0.767, 0, 0.3899], ["S", "1a", 0.1687, 0, 0.661], ["S", "1b", 0.2548, 0.5, 0.1836], ["S", "1b", 0.7105, 0.5, 0.875]], "relaxed_in": "r²SCAN", "before_relaxation": {"source": "a calculated one from the Open Quantum Materials Database", "space_group": "Pm", "cell": {"a": 4.707, "b": 3.502, "c": 5.645, "beta": 93.17}, "sites": [["Fe", "1a", 0, 0, 0], ["Fe", "1b", 0.4682, 0.5, 0.5254], ["Te", "1a", 0.7744, 0, 0.3821], ["S", "1a", 0.2096, 0, 0.6531], ["S", "1b", 0.2682, 0.5, 0.1452], ["S", "1b", 0.7098, 0.5, 0.8768]]}}, "notes_on_the_results": {"notes": ["Through its 5 S, Fe1 shares edges with 2 Fe, and corners with 6 Fe (Fe–S–Fe 124 to 126°). Through its 4 S, Fe2 shares corners with 8 Fe (Fe–S–Fe 89 to 126°). That count leaves out Te.", "The formation energy is relative to ferromagnetic bcc Fe, trigonal Te and orthorhombic S₈.", "The FeS₂ in the mixture lies 11 meV per atom below its usual form, which is in space group Pa-3 (COD 7700358)."]}, "run_times": {"relaxation_and_ground_state": ["The learned potential PET-OMat, first guess at the structure, which DFT may not use (6 atoms): 9 s on 4 vCPUs (AMD EPYC).", "r²SCAN single point, 17 runs (6 atoms): from 6 s (120 k-points, light settings) to 35 s (300 k-points, spin-polarised, light settings) on 4 vCPUs (AMD EPYC), summing to 5.5 min.", "r²SCAN single point, 13 runs (spin-polarised): from 8 s (12 atoms, 140 k-points, light settings) to 26 s (6 atoms, 770 k-points) on 16 vCPUs, summing to 3.0 min.", "r²SCAN relaxation (6 atoms, 200 k-points, 7 steps): 20 s on 4 vCPUs (AMD EPYC).", "r²SCAN relaxation, 6 runs (6 atoms, spin-polarised): from 14 s (320 k-points, 4 steps) to 45 s (360 k-points, 14 steps) on 16 vCPUs, summing to 3.2 min.", "r²SCAN single point with band energies (6 atoms, 756 k-points, bands at 516 k-points, spin-polarised): 36 s on 16 vCPUs (AMD EPYC).", "r²SCAN single point with density of states (6 atoms, 180 k-points, 1,440-point k-mesh for the density of states, spin-polarised): 18 s on 16 vCPUs (AMD EPYC).", "r²SCAN+SOC single point with density of states (6 atoms, 180 k-points, 1,440-point k-mesh for the density of states): 46 s on 16 vCPUs (AMD EPYC).", "Together these used 2.5 vCPU-hours."]}}